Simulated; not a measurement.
{"formula": "PbTm2S4", "space_group": "Pnma", "property": "band gap", "method": {"name": "HSE06, without phonons or spin–orbit coupling, but for the values that name the coupling", "program": "Our DFT code (and our DFT code for the ground state's spin–orbit coupling)", "known_error": "In our tests on 56 compounds of Tl, Pb or Bi, HSE06 without spin–orbit coupling missed the measured gap by 0.5 eV on average, and was usually too wide."}, "notes": ["HSE06's band edges were sought on its k-mesh, at points where the ground state's bands lie at or near their edges, and where its own levels pointed to a narrower gap. So a place that symmetry doesn't fix is usually taken from those bands, and is only rough.", "Real 4f levels can lie within the gap, and absorb light below it.", "In our tests on 16 gaps under 4 eV, HSE06 with the coupling was 0.2 eV narrower than measured on average, and it can be 1 eV narrower in an ionic crystal.", "Coordinates of k are in the reciprocal axes of the conventional cell.", "The remaining notes are on the crystal's structure and ground state.", "Tm is calculated as trivalent, with its 4f electrons held in the core, so their moment and levels are left out. Its PAW file is pslibrary's, regenerated with an added f projector that was set by agreement with VASP.", "Tm's empty 4f level may really lie below the conduction band, and narrow the gap."], "structure": {"cell": {"a": 11.952, "b": 3.919, "c": 14.238}, "sites": [["Pb", "4c", 0.2268, 0.25, 0.1634], ["Tm", "4c", 0.0599, 0.25, 0.3903], ["Tm", "4c", 0.0838, 0.25, 0.8997], ["S", "4c", 0.0882, 0.25, 0.576], ["S", "4c", 0.2948, 0.25, 0.832], ["S", "4c", 0.3742, 0.25, 0.5274], ["S", "4c", 0.4806, 0.25, 0.2871]], "relaxed_in": "r²SCAN", "starting_structure": "a calculated one from the Materials Project"}, "values": {"band_gap_eV": 3.1, "gap_type": "indirect", "valence_top_at": "Γ", "conduction_bottom_at": "near k = (0.06, 0.42, 0.44)", "least_direct_gap_eV": 3.21, "least_direct_gap_at": "Γ", "band_gap_with_spin_orbit_eV": 2.64, "least_direct_gap_with_spin_orbit_eV": 2.91}, "ground_state": {"method": "r²SCAN", "program": "Our DFT code, and our DFT code for spin–orbit coupling", "energy_above_hull_meV_per_atom": 0, "band_gap_eV": 2.68, "band_gap_with_spin_orbit_eV": 2.22, "magnetic_order_without_4f_moments": "none"}, "notes_on_the_results": {"notes": ["The gap with spin–orbit coupling is HSE06's, less the 0.46 eV that the coupling takes from the gap in r²SCAN on this structure. That is only an estimate. The least direct gap with it is estimated in the same way. HSE06 itself wasn't run with the coupling, which the build that ran it can't add with 4f electrons in the core.", "The remaining notes are on the crystal's structure and ground state.", "The earlier builds can't add it with PAW files that hold 4f electrons in the core. The two runs' gaps are 2.19 eV with the coupling and 2.65 eV without it, and the gap that is given adds that change to the ground state's own."]}, "run_times": {"this_property": ["Our DFT code, HSE06 single point with band energies (28 atoms, 12 k-points, bands at 5 k-points): 4.4 min on 32 vCPUs (AMD EPYC)."]}}